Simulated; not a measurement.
{"formula": "Mo2BC", "space_group": "Cmcm", "property": "phonon-limited electrical resistivity", "method": {"name": "Harmonic phonons and their coupling to the electrons by linear response in r²SCAN, without spin–orbit coupling, and then the Boltzmann equation, whose result our own script scales to the converged plasma energy", "program": "dft", "known_error": "In our tests it gave 0.35 to 1.6 times the measured resistivities of 37 compounds, and typically 0.85 times."}, "notes": ["The mesh of phonons stands for a supercell 12 Å wide. The electrons' smearing of 0.4 eV, with which the phonons were calculated, can hide a weak charge-density wave. For the sums over the Fermi surface, the phonons and their coupling were interpolated onto a much denser mesh.", "The resistivity that is given without an axis is the inverse of the conductivity's mean over directions, the mean free path is a mean too, and the plasma energy a root mean square.", "In our tests on 20 superconductors, λ in r²SCAN was typically 1.5 times the value inferred from experiment."], "caution": "Some of these results are doubtful; see the notes after them.", "structure": {"cell": {"a": 3.098, "b": 17.408, "c": 3.065}, "sites": [["Mo", "4c", 0, 0.0718, 0.25], ["Mo", "4c", 0, 0.3153, 0.25], ["B", "4c", 0, 0.4716, 0.25], ["C", "4c", 0, 0.1914, 0.25]], "relaxed_in": "r²SCAN", "starting_structure": "a calculated one from the Materials Project"}, "values": {"resistivity_300K_microohm_cm": 42, "resistivity_by_axis_300K_microohm_cm": {"a": 35, "b": 63, "c": 37}, "resistivity_rise_300K_percent_per_K": 0.37, "resistivity_77K_microohm_cm": 7.7, "resistivity_of_8nm_wire_along_best_of_three_axes_300K_microohm_cm": 49, "current_weighted_mean_free_path_300K_nm": 3.9, "drude_lifetime_300K_fs": 4.9, "electronic_thermal_conductivity_by_wiedemann_franz_300K_W_per_m_K": 17, "plasma_energy_eV": 4.9, "plasma_energy_by_axis_eV": {"a": 5.6, "b": 3.2, "c": 5.5}, "root_mean_square_fermi_speed_1e6_m_per_s": 0.51, "states_of_both_spins_at_fermi_level_per_eV_per_atom": 0.36, "electron_phonon_coupling_lambda": 0.98, "transport_electron_phonon_coupling": 1.48, "phonon_energy_below_which_half_of_the_transport_coupling_lies_meV": 12, "phonon_energy_below_which_half_of_the_resistivity_at_77K_lies_meV": 9.2}, "ground_state": {"method": "r²SCAN", "program": "dft", "energy_above_hull_meV_per_atom": 63, "magnetic_order": "none"}, "notes_on_the_results": {"notes": ["Its bands change steeply within kT of the Fermi level, as in a semimetal, so the values depend strongly on where the functional puts the bands' edges.", "In μΩ cm, the resistivity is 1207 times the transport coupling, λ_tr, over the square of the plasma energy in eV, times 0.94 for how fully 300 K excites the phonons, and times 0.59 for the rest: the current favours the states that scatter least, and the bands change within kT of the Fermi level. The rise with temperature and the value at 77 K are by Ziman's formula, which at 77 K lay 10 to 80% above the full Boltzmann equation in our tests.", "The wire is a square one along a, the best of three directions at right angles, whose walls scatter every electron diffusely. Wires in other directions may differ: in our two tests on cubic metals, they gave up to 7% more in NiAl, and about twice as much in ReO₃.", "The mean free path isn't scaled to the converged plasma energy, and its convergence with the mesh for the Fermi surface wasn't checked. With an eighth of the points on the mesh for the Fermi surface, the resistivity comes out 1% lower, and changes by up to 2% along single directions, and the wire's differs by 3%. The full mesh's density of states is within 3% of the converged one. The phonons' own mesh wasn't refined. At q = (0, 1, 0), q = (0, 1, 0.5), q = (0.5, 0.5, 0) and q = (0.5, 0.5, 0.5) in the reciprocal axes of the cell that is given, where a distortion would double the primitive cell, the phonons are merely interpolated, so an instability there could be missed. Correcting the interpolated phonons on a finer mesh of k-points moves λ by an estimated 18%, so it is rougher than usual."]}, "run_times": {"this_property": ["r²SCAN single point, 2 runs (8 atoms): 5 s (120 k-points) and 15 s (1,056 k-points) on 4 vCPUs (AMD EPYC).", "r²SCAN relaxation (8 atoms, 480 k-points, 4 steps): 9 s on 16 vCPUs (AMD EPYC).", "r²SCAN DFPT electron–phonon coupling with its ground state, Boltzmann resistivity and Eliashberg equations (8 atoms, 540 k-points, 20-point q-mesh, 10,240-point fine k- and q-mesh): 23 min on 60 vCPUs (Intel Xeon).", "Together these used 23 vCPU-hours."]}}